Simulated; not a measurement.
{"formula": "Pd5Pt7", "space_group": "C2/m", "property": "plasma frequency and Fermi velocity", "method": {"name": "r²SCAN", "program": "The DFT code and BoltzTraP2 26.3.1", "known_error": "In our tests on 28 metals, its plasma frequencies missed the measured ones by 13% in the median and were mostly too high, most of all in the magnets Fe and FeSn, at 1.7 and 2.6 times the measured."}, "notes": ["BoltzTraP2 interpolated the bands from 6432 irreducible k-points. The sums over the Fermi surface are at 300 K, without spin–orbit coupling. The plasma frequency is Drude's, unscreened. All electrons are taken to have one mean free path λ, which isn't calculated. Correlations that make electrons heavier are left out.", "These are the figures of the magnetic order that is given, and can change much with that order."], "caution": "The crystal's structure or ground state is in some doubt; see the notes after the results.", "values": {"plasma_frequency_eV": 5.3, "rms_fermi_velocity_1e5_m_per_s": 3.4, "resistivity_times_mean_free_path_1e-16_ohm_m2": 7.31, "lowest_plasma_frequency_eV": 3.89, "highest_plasma_frequency_eV": 6.32, "resistivity_times_mean_free_path_along_best_axis_1e-16_ohm_m2": 5.29, "resistivity_times_mean_free_path_along_worst_axis_1e-16_ohm_m2": 12.3, "spin_polarisation_of_current_percent": 6}, "structure": {"cell": {"a": 14.425, "b": 2.758, "c": 10.322, "beta": 117.45}, "sites": [["Pd", "2a", 0, 0, 0], ["Pd", "4i", 0.1673, 0, 0.4998], ["Pd", "4i", 0.3058, 0, 0.2487], ["Pt", "2d", 0, 0.5, 0.5], ["Pt", "4i", 0.0256, 0, 0.7465], ["Pt", "4i", 0.3344, 0, 0.0017], ["Pt", "4i", 0.3593, 0, 0.7507]], "relaxed_in": "r²SCAN", "starting_structure": "a calculated one from the Alexandria database"}, "ground_state": {"method": "r²SCAN", "program": "dft", "energy_above_hull_meV_per_atom": 34, "magnetic_order": "ferromagnetic", "kind_of_order_is_decided_in_this_method": false}, "notes_on_the_results": {"notes": ["The plasma frequency is 6.32 eV along b, 5.41 along a and 3.89 normal to the ab plane, with a root mean square of 5.30.", "The resistivity times λ is 5.29 × 10⁻¹⁶ Ω m² along b, 7.17 at 4° from a and 12.3 at 4° from the normal to the ab plane, with a harmonic mean of 7.31.", "The mean plasma frequency is 3.86 eV for the majority spin and 3.64 eV for the minority spin, which add in squares. In these sums the two spins have 0.53 and 0.89 states per eV and atom, with root-mean-square velocities of 4.04 and 2.94 × 10⁵ m/s. With one relaxation time, the current's spin polarisation is 6%, in favour of the majority spin.", "The remaining notes are on the crystal's structure and ground state.", "Another structure of this formula, one from our own calculations in space group P2/m, lies 32 meV per atom below the crystal.", "The magnetic order is undecided, since the lowest states are too close to rank with confidence. DFT often gives a metal weak moments that the real one lacks, so this one's may not be real.", "The moments vanish in a run with spin–orbit coupling, so the magnetic order that is given may exist only without it."]}, "run_times": {"this_property": ["r²SCAN single point with band energies, 36 runs (12 atoms, 480 k-points, spin-polarised): from 49 s (bands at 321 k-points) to 2.1 min (bands at 320 k-points) on 16 vCPUs, summing to 45 min.", "BoltzTraP2, band interpolation and Boltzmann transport, 4 runs (12 atoms): from 35 s (42 bands, 119 irreducible k-points) to 65 s (42 bands, 2,178 irreducible k-points) on 4 vCPUs (AMD EPYC), summing to 2.9 min.", "BoltzTraP2, band interpolation and Boltzmann transport (12 atoms, 42 bands, 6,432 irreducible k-points): 2.8 min on 32 vCPUs (AMD EPYC).", "Together these used 14 vCPU-hours."]}}